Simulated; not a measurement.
{"material": "Ba on 4H-SiC(000-1)", "family": "contacts to silicon carbide", "design": {"semiconductor": "4H-SiC", "face": "(000-1)", "contact": "Ba"}, "name": "Ba on 4H-SiC(000-1)", "semiconductor": "4H-SiC", "semiconductor_face": "(000-1)", "contact": "Ba", "contact_structure": "bcc", "contact_space_group": "Im-3m", "spin": "none, so any magnetic order is left out", "terminating_element": null, "segregated_element": null, "method": "Periodic cells of alternating semiconductor and contact, each with two interfaces and its own orientation of the contact, which takes the strain. The learned potential PET-MAD chose each cell's endings and arrangement. Our DFT code then relaxed all but the semiconductor's middle in r²SCAN (PAW, 480 eV). A barrier joins r²SCAN's Fermi level to the bulk's HSE06 band edges through the electrostatic potential in that middle, with spin–orbit coupling in the valence edge. It is the named face's, and the interface energy is the mean of that face's and the opposite one's. The interface energy is against the bulk semiconductor and the strained contact, whose strain energy is the learned potential's, at the chemical potentials given, which are in the middle of any range that is left free, and against the pure element for any added atoms. That with no reservoir has each cell at the potentials that favour it least, of those that the two crystals allow. A relaxation has settled once its forces are under 0.12 eV/Å and the next step promises under 0.03 eV, or once they are under 0.35 eV/Å and two steps have gained under 0.03 eV.", "check_against_measurements": {"summary": "This method failed its comparison with measurements on such contacts. Against 8 published barriers of cleanly laid or reacted contacts on bare 6H-SiC, it was 0.39 eV off (root mean square), and 0.18 eV too high on average. Seven more, on oxygen-covered 3C-SiC, were 0.71 eV too low. Over all 15, the difference between two contacts was 0.51 eV off, which is worse than the 0.41 eV of predicting none, and had the right sign in only 12 of 23 pairs that differ by 0.2 eV or more. Most compounds, and interface energies, are unchecked. The calculated gaps are 0.11 to 0.14 eV under the measured ones in Hara's thesis (Kyoto University). So these values are this method's, and aren't known to be a real contact's.", "properties": {}}, "notes": ["on this polar face the barrier is rough, as the potential's slope in the semiconductor's middle is followed in a straight line to the face", "every interface is clean and at 0 K; the search lets the outer 3 to 4 Å of each crystal mix, which for a reactive metal can take up most or all of the contact, as that may be only 11 Å thick", "the search is short and can miss the lowest arrangement, and the barriers have no image lowering or band bending", "the k-mesh is shifted to leave out the zone's centre, so states at a band's very edge aren't sampled; a negative barrier means that the Fermi level lies in the band, and its size is rough", "VASP supplied the band edges' small steps from the k-mesh to the true extrema, and the spin–orbit shift", "the search could add or remove outer atoms, so the element that meets the contact needn't be the one that usually ends this face"], "caution": "Some of these results are doubtful; see the notes after them.", "electron_barrier_eV": 2.69, "hole_barrier_eV": 0.45, "hse06_band_gap_eV": 3.14, "interface_energy_J_per_m2": 1.49, "interface_energy_with_no_reservoir_J_per_m2": 1.65, "values_are": "means over the cells", "cells_without_a_result": 0, "barrier_standard_error_eV": 0.16, "barrier_standard_error_is": "from the 0.27 eV by which such a contact's cells usually scatter", "chemical_potentials_against_the_elements_eV": {"Si": -0.36, "C": -0.36, "Ba": 0.0}, "cells": [{"contact_face": "(110)", "contact_strains_percent": [5.2, -3.4], "area_angstrom2": 73.7, "formula": "C72Ba21Si79", "electron_barrier_eV": 2.49, "hole_barrier_eV": 0.65, "interface_energy_J_per_m2": 1.36, "rough_electron_barrier_at_the_opposite_face_eV": 1.42, "k_mesh": [4, 4, 1], "largest_force_eV_per_angstrom": 0.125, "relaxation_settled": true, "thickest_mixed_layer_angstrom": 0.0, "contact_atoms": 21, "contact_atoms_over_3.6_angstrom_from_the_semiconductors": 12, "structure_from_the_learned_potential": {"lattice_angstrom": [[6.152, 5.327, 0.0], [-4.614, 7.991, 0.0], [-2.805, 0.938, 39.88]], "species": ["Ba", "Ba", "Ba", "Ba", "Si", "Si", "Si", "Si", "Si", "Si", "Si", "Si", "Si", "Si", "C", "C", "C", "C", "C", "C", "C", "C", "C", "Si", "Si", "Si", "Si", "Si", "Si", "Si", "Si", "Si", "C", "C", "C", "C", "C", "C", "C", "C", "C", "Si", "Si", "Si", "Si", "Si", "Si", "Si", "Si", "Si", "C", "C", "C", "C", "C", "C", "C", "C", "C", "Si", "Si", "Si", "Si", "Si", "Si", "Si", "Si", "Si", "C", "C", "C", "C", "C", "C", "C", "C", "C", "Si", "Si", "Si", "Si", "Si", "Si", "Si", "Si", "Si", "C", "C", "C", "C", "C", "C", "C", "C", "C", "Si", "Si", "Si", "Si", "Si", "Si", "Si", "Si", "Si", "C", "C", "C", "C", "C", "C", "C", "C", "C", "Si", "Si", "Si", "Si", "Si", "Si", "Si", "Si", "Si", "C", "C", "C", "C", "C", "C", "C", "C", "C", "Si", "Si", "Si", "Si", "Si", "Si", "Si", "Si", "Si", "C", "C", "C", "C", "C", "C", "C", "C", "C", "Si", "Si", "Si", "Si", "Si", "Si", "Ba", "Ba", "Ba", "Ba", "Ba", "Ba", "Ba", "Ba", "Ba", "Ba", "Ba", "Ba", "Ba", "Ba", "Ba", "Ba", "Ba"], "cartesian_positions_angstrom": [[1.532, 1.282, -13.158], [0.987, 10.844, -13.233], [3.4, 7.053, -13.24], [-1.042, 5.931, -13.145], [1.76, 4.383, -12.289], [6.116, 5.32, -10.532], [-1.508, 8.004, -10.498], [3.075, 10.635, -10.492], [1.528, 7.992, -10.442], [-1.504, 2.701, -10.422], [-0.057, 10.646, -10.334], [1.56, 2.79, -10.317], [0.107, 5.28, -10.311], [3.006, 5.278, -10.315], [-3.085, 8.916, -9.9], [-1.51, 6.202, -9.867], [4.59, 6.208, -9.844], [1.542, 11.548, -9.833], [3.078, 8.881, -9.794], [-0.006, 8.861, -9.755], [1.548, 6.25, -9.673], [-0.003, 3.547, -9.663], [3.091, 3.556, -9.61], [-3.078, 8.888, -7.932], [-1.527, 6.213, -7.918], [1.538, 11.544, -7.913], [4.609, 6.216, -7.904], [3.075, 8.882, -7.893], [-0.004, 8.874, -7.87], [1.542, 6.231, -7.815], [-0.003, 3.555, -7.81], [3.08, 3.554, -7.776], [-3.068, 7.11, -7.316], [1.537, 9.774, -7.273], [-0.003, 1.76, -7.269], [-1.55, 4.451, -7.255], [4.633, 4.45, -7.248], [-0.012, 7.104, -7.246], [3.091, 7.114, -7.245], [-1.548, 9.751, -7.248], [1.534, 4.45, -7.204], [4.626, 4.446, -5.35], [0.001, 1.767, -5.359], [1.536, 4.445, -5.326], [1.538, 9.772, -5.366], [-3.072, 7.107, -5.382], [-1.542, 9.758, -5.351], [3.084, 7.109, -5.349], [-1.545, 4.447, -5.355], [-0.006, 7.105, -5.35], [1.546, 11.546, -4.731], [-3.078, 8.875, -4.726], [3.082, 3.55, -4.722], [3.073, 8.884, -4.724], [-1.542, 6.22, -4.726], [0.002, 8.881, -4.724], [4.616, 6.217, -4.718], [-0.006, 3.548, -4.724], [1.539, 6.224, -4.717], [1.538, 11.543, -2.832], [-3.076, 8.879, -2.832], [3.076, 3.552, -2.832], [3.076, 8.879, -2.832], [-1.538, 6.215, -2.832], [0.0, 8.879, -2.832], [4.614, 6.215, -2.832], [0.0, 3.552, -2.832], [1.538, 6.215, -2.832], [-3.076, 5.327, -2.209], [-1.538, 7.991, -2.209], [0.0, 10.655, -2.209], [-1.538, 2.664, -2.209], [0.0, 5.327, -2.209], [1.538, 7.991, -2.209], [0.0, 0.0, -2.209], [1.538, 2.664, -2.209], [3.076, 5.327, -2.209], [-3.076, 5.327, -0.315], [-1.538, 7.991, -0.315], [0.0, 10.655, -0.315], [-1.538, 2.664, -0.315], [0.0, 5.327, -0.315], [1.538, 7.991, -0.315], [0.0, 0.0, -0.315], [1.538, 2.664, -0.315], [3.076, 5.327, -0.315], [1.538, 11.543, 0.315], [-3.076, 8.879, 0.315], [3.076, 3.552, 0.315], [3.076, 8.879, 0.315], [-1.538, 6.215, 0.315], [0.0, 8.879, 0.315], [4.614, 6.215, 0.315], [0.0, 3.552, 0.315], [1.538, 6.215, 0.315], [1.538, 11.543, 2.203], [-3.076, 8.879, 2.203], [3.076, 3.552, 2.203], [3.076, 8.879, 2.203], [-1.538, 6.215, 2.203], [0.0, 8.879, 2.203], [4.614, 6.215, 2.203], [0.0, 3.552, 2.203], [1.538, 6.215, 2.203], [4.614, 4.44, 2.826], [0.0, 1.776, 2.826], [1.538, 4.44, 2.826], [1.538, 9.767, 2.826], [-3.076, 7.103, 2.826], [-1.538, 9.767, 2.826], [3.076, 7.103, 2.826], [-1.538, 4.44, 2.826], [0.0, 7.103, 2.826], [4.606, 4.435, 4.724], [-0.005, 1.793, 4.728], [1.535, 4.446, 4.755], [1.553, 9.76, 4.724], [-3.084, 7.106, 4.716], [-1.537, 9.772, 4.721], [3.076, 7.095, 4.746], [-1.534, 4.426, 4.723], [0.008, 7.102, 4.72], [1.528, 11.536, 5.35], [-3.085, 8.881, 5.318], [3.08, 3.546, 5.348], [3.083, 8.867, 5.363], [-1.536, 6.21, 5.31], [0.018, 8.878, 5.337], [4.627, 6.205, 5.351], [-0.007, 3.568, 5.383], [1.524, 6.232, 5.409], [-1.542, 6.221, 7.175], [0.03, 8.878, 7.22], [-3.086, 8.932, 7.21], [1.519, 11.518, 7.244], [4.613, 6.209, 7.262], [3.145, 8.84, 7.284], [3.034, 3.553, 7.278], [1.545, 6.222, 7.359], [-0.025, 3.52, 7.339], [-1.535, 8.002, 7.715], [-3.064, 5.33, 7.768], [3.067, 5.304, 7.827], [1.532, 2.66, 7.832], [-4.574, 7.955, 7.887], [4.625, 7.941, 7.922], [-0.028, 10.627, 7.893], [1.571, 8.051, 7.975], [-0.057, 5.369, 7.979], [-1.596, 8.03, 9.551], [-3.03, 5.421, 9.624], [-4.053, 7.705, 9.732], [-0.191, 10.251, 9.791], [1.658, 8.72, 9.857], [-0.55, 5.742, 9.855], [3.576, 6.176, 10.158], [1.218, 2.879, 10.436], [-2.143, 3.786, 12.385], [-0.206, 7.834, 12.385], [1.141, 12.034, 12.536], [0.654, 9.996, 16.288], [2.919, 6.214, 15.86], [-1.478, 5.817, 16.14], [1.006, 1.868, 15.463], [-0.263, 7.654, 19.811], [2.066, 3.775, 19.43], [3.925, 8.719, 19.515], [1.588, 12.854, 19.199], [-0.902, 5.214, 23.727], [1.427, 1.309, 22.979], [3.148, 6.257, 22.823], [0.925, 10.434, 22.783]]}, "structure_relaxed_in_r2scan": {"lattice_angstrom": [[6.152, 5.327, 0.0], [-4.614, 7.991, 0.0], [-3.08, 1.257, 39.87]], "species": ["Ba", "Ba", "Ba", "Ba", "Si", "Si", "Si", "Si", "Si", "Si", "Si", "Si", "Si", "Si", "C", "C", "C", "C", "C", "C", "C", "C", "C", "Si", "Si", "Si", "Si", "Si", "Si", "Si", "Si", "Si", "C", "C", "C", "C", "C", "C", "C", "C", "C", "Si", "Si", "Si", "Si", "Si", "Si", "Si", "Si", "Si", "C", "C", "C", "C", "C", "C", "C", "C", "C", "Si", "Si", "Si", "Si", "Si", "Si", "Si", "Si", "Si", "C", "C", "C", "C", "C", "C", "C", "C", "C", "Si", "Si", "Si", "Si", "Si", "Si", "Si", "Si", "Si", "C", "C", "C", "C", "C", "C", "C", "C", "C", "Si", "Si", "Si", "Si", "Si", "Si", "Si", "Si", "Si", "C", "C", "C", "C", "C", "C", "C", "C", "C", "Si", "Si", "Si", "Si", "Si", "Si", "Si", "Si", "Si", "C", "C", "C", "C", "C", "C", "C", "C", "C", "Si", "Si", "Si", "Si", "Si", "Si", "Si", "Si", "Si", "C", "C", "C", "C", "C", "C", "C", "C", "C", "Si", "Si", "Si", "Si", "Si", "Si", "Ba", "Ba", "Ba", "Ba", "Ba", "Ba", "Ba", "Ba", "Ba", "Ba", "Ba", "Ba", "Ba", "Ba", "Ba", "Ba", "Ba"], "cartesian_positions_angstrom": [[1.318, 1.292, -13.146], [0.932, 10.58, -13.048], [3.39, 7.021, -13.108], [-1.11, 6.024, -13.171], [1.627, 4.387, -12.248], [6.101, 5.303, -10.554], [-1.512, 8.03, -10.558], [3.083, 10.626, -10.514], [1.53, 7.986, -10.442], [-1.476, 2.711, -10.413], [-0.064, 10.662, -10.216], [1.546, 2.79, -10.316], [0.121, 5.271, -10.317], [2.991, 5.285, -10.312], [-3.094, 8.916, -9.912], [-1.496, 6.211, -9.911], [4.579, 6.211, -9.848], [1.542, 11.537, -9.828], [3.088, 8.872, -9.79], [-0.008, 8.871, -9.759], [1.542, 6.25, -9.654], [0.004, 3.551, -9.633], [3.074, 3.567, -9.606], [-3.084, 8.892, -7.948], [-1.522, 6.212, -7.943], [1.541, 11.541, -7.908], [4.6, 6.216, -7.905], [3.078, 8.879, -7.894], [-0.003, 8.874, -7.866], [1.54, 6.234, -7.806], [-0.008, 3.554, -7.793], [3.074, 3.559, -7.764], [-3.065, 7.11, -7.33], [1.539, 9.77, -7.269], [-0.005, 1.758, -7.264], [-1.551, 4.457, -7.251], [4.632, 4.45, -7.244], [-0.015, 7.104, -7.244], [3.088, 7.113, -7.237], [-1.552, 9.754, -7.247], [1.531, 4.452, -7.19], [4.626, 4.446, -5.347], [-0.001, 1.766, -5.356], [1.534, 4.445, -5.319], [1.54, 9.77, -5.362], [-3.072, 7.105, -5.386], [-1.545, 9.758, -5.349], [3.083, 7.11, -5.345], [-1.546, 4.45, -5.353], [-0.012, 7.106, -5.348], [1.547, 11.546, -4.735], [-3.08, 8.872, -4.732], [3.081, 3.551, -4.723], [3.075, 8.884, -4.724], [-1.546, 6.22, -4.728], [0.001, 8.882, -4.728], [4.614, 6.216, -4.719], [-0.007, 3.549, -4.724], [1.536, 6.225, -4.718], [1.538, 11.543, -2.832], [-3.076, 8.879, -2.832], [3.076, 3.552, -2.832], [3.076, 8.879, -2.832], [-1.538, 6.215, -2.832], [0.0, 8.879, -2.832], [4.614, 6.215, -2.832], [0.0, 3.552, -2.832], [1.538, 6.215, -2.832], [-3.076, 5.327, -2.209], [-1.538, 7.991, -2.209], [0.0, 10.655, -2.209], [-1.538, 2.664, -2.209], [0.0, 5.327, -2.209], [1.538, 7.991, -2.209], [0.0, 0.0, -2.209], [1.538, 2.664, -2.209], [3.076, 5.327, -2.209], [-3.076, 5.327, -0.315], [-1.538, 7.991, -0.315], [0.0, 10.655, -0.315], [-1.538, 2.664, -0.315], [0.0, 5.327, -0.315], [1.538, 7.991, -0.315], [0.0, 0.0, -0.315], [1.538, 2.664, -0.315], [3.076, 5.327, -0.315], [1.538, 11.543, 0.315], [-3.076, 8.879, 0.315], [3.076, 3.552, 0.315], [3.076, 8.879, 0.315], [-1.538, 6.215, 0.315], [0.0, 8.879, 0.315], [4.614, 6.215, 0.315], [0.0, 3.552, 0.315], [1.538, 6.215, 0.315], [1.538, 11.543, 2.203], [-3.076, 8.879, 2.203], [3.076, 3.552, 2.203], [3.076, 8.879, 2.203], [-1.538, 6.215, 2.203], [0.0, 8.879, 2.203], [4.614, 6.215, 2.203], [0.0, 3.552, 2.203], [1.538, 6.215, 2.203], [4.614, 4.44, 2.826], [0.0, 1.776, 2.826], [1.538, 4.44, 2.826], [1.538, 9.767, 2.826], [-3.076, 7.103, 2.826], [-1.538, 9.767, 2.826], [3.076, 7.103, 2.826], [-1.538, 4.44, 2.826], [0.0, 7.103, 2.826], [4.606, 4.438, 4.722], [-0.004, 1.793, 4.727], [1.536, 4.445, 4.753], [1.552, 9.76, 4.719], [-3.086, 7.106, 4.713], [-1.535, 9.775, 4.719], [3.075, 7.096, 4.744], [-1.533, 4.429, 4.719], [0.008, 7.104, 4.716], [1.525, 11.535, 5.345], [-3.082, 8.88, 5.315], [3.084, 3.548, 5.352], [3.084, 8.871, 5.361], [-1.536, 6.213, 5.306], [0.016, 8.879, 5.334], [4.627, 6.209, 5.358], [-0.008, 3.571, 5.385], [1.522, 6.232, 5.404], [-1.535, 6.223, 7.163], [0.032, 8.885, 7.21], [-3.083, 8.929, 7.194], [1.517, 11.522, 7.232], [4.616, 6.218, 7.267], [3.145, 8.844, 7.272], [3.036, 3.553, 7.272], [1.543, 6.223, 7.347], [-0.028, 3.526, 7.327], [-1.533, 8.004, 7.718], [-3.065, 5.334, 7.766], [3.068, 5.305, 7.821], [1.532, 2.658, 7.817], [-4.572, 7.958, 7.879], [4.624, 7.954, 7.941], [-0.026, 10.627, 7.896], [1.572, 8.058, 7.964], [-0.053, 5.372, 7.972], [-1.612, 8.044, 9.556], [-3.037, 5.402, 9.63], [-4.074, 7.694, 9.717], [-0.182, 10.255, 9.788], [1.674, 8.689, 9.835], [-0.568, 5.737, 9.828], [3.537, 6.107, 10.171], [1.2, 2.867, 10.378], [-1.997, 3.793, 12.208], [-0.232, 7.928, 12.346], [1.143, 12.031, 12.53], [0.703, 10.109, 16.316], [2.977, 6.248, 15.903], [-1.371, 5.714, 16.168], [1.034, 1.714, 15.799], [-0.222, 7.777, 19.688], [2.155, 3.883, 19.436], [4.077, 8.622, 19.691], [1.676, 12.644, 19.466], [-1.051, 5.53, 23.777], [1.329, 1.536, 22.921], [3.205, 6.083, 22.992], [0.875, 10.307, 22.863]]}}, {"contact_face": "(110)", "contact_strains_percent": [5.2, 0.2], "area_angstrom2": 57.4, "formula": "C63Ba16Si65", "electron_barrier_eV": 2.79, "hole_barrier_eV": 0.35, "interface_energy_J_per_m2": 1.43, "rough_electron_barrier_at_the_opposite_face_eV": 0.72, "k_mesh": [6, 4, 1], "largest_force_eV_per_angstrom": 0.264, "relaxation_settled": true, "thickest_mixed_layer_angstrom": 0.0, "contact_atoms": 16, "contact_atoms_over_3.6_angstrom_from_the_semiconductors": 9, "structure_from_the_learned_potential": {"lattice_angstrom": [[4.614, 2.664, 0.0], [-7.689, 7.991, 0.0], [1.53, 0.637, 40.253]], "species": ["Ba", "Ba", "Ba", "Si", "Si", "Si", "Si", "Si", "Si", "Si", "Si", "Si", "C", "C", "C", "C", "C", "C", "C", "Si", "Si", "Si", "Si", "Si", "Si", "Si", "C", "C", "C", "C", "C", "C", "C", "Si", "Si", "Si", "Si", "Si", "Si", "Si", "C", "C", "C", "C", "C", "C", "C", "Si", "Si", "Si", "Si", "Si", "Si", "Si", "C", "C", "C", "C", "C", "C", "C", "Si", "Si", "Si", "Si", "Si", "Si", "Si", "C", "C", "C", "C", "C", "C", "C", "Si", "Si", "Si", "Si", "Si", "Si", "Si", "C", "C", "C", "C", "C", "C", "C", "Si", "Si", "Si", "Si", "Si", "Si", "Si", "C", "C", "C", "C", "C", "C", "C", "Si", "Si", "Si", "Si", "Si", "Si", "Si", "C", "C", "C", "C", "C", "C", "C", "Si", "Si", "Si", "Si", "Si", "Si", "Si", "C", "C", "C", "C", "C", "C", "C", "Ba", "Ba", "Ba", "Ba", "Ba", "Ba", "Ba", "Ba", "Ba", "Ba", "Ba", "Ba", "Ba"], "cartesian_positions_angstrom": [[-0.62, 4.55, -13.758], [-4.678, 6.306, -13.439], [3.243, 3.418, -13.333], [-3.033, 8.81, -12.276], [-3.146, 3.584, -12.244], [1.472, 2.649, -10.61], [-1.616, 8.033, -10.369], [-4.53, 8.045, -10.37], [-3.054, 5.251, -10.368], [-1.592, 2.718, -10.368], [-3.053, 10.56, -10.367], [0.063, 5.382, -10.348], [3.059, 3.54, -9.934], [-4.604, 6.215, -9.892], [-6.141, 8.876, -9.861], [-0.006, 3.575, -9.849], [-1.537, 6.229, -9.844], [-3.068, 3.557, -9.585], [-3.072, 8.88, -9.566], [3.066, 3.546, -7.934], [-6.148, 8.885, -7.914], [0.002, 3.559, -7.906], [-4.612, 6.219, -7.892], [-1.539, 6.22, -7.878], [-3.071, 3.554, -7.756], [-3.074, 8.884, -7.749], [-0.008, 1.775, -7.318], [1.542, 4.417, -7.261], [3.055, 1.793, -7.259], [-0.019, 7.119, -7.25], [-6.128, 7.12, -7.252], [-3.078, 7.082, -7.246], [-1.516, 4.454, -7.247], [-0.004, 1.774, -5.377], [-6.139, 7.117, -5.346], [-4.626, 9.78, -5.352], [-0.009, 7.114, -5.341], [-3.076, 7.093, -5.34], [1.542, 4.425, -5.351], [-1.524, 4.445, -5.343], [1.533, 0.896, -4.73], [-4.614, 6.22, -4.716], [-3.076, 8.884, -4.741], [-3.075, 3.551, -4.74], [-1.536, 6.217, -4.718], [3.082, 3.555, -4.727], [0.003, 3.545, -4.73], [1.538, 0.888, -2.832], [-4.614, 6.215, -2.832], [-3.076, 8.879, -2.832], [-3.076, 3.552, -2.832], [-1.538, 6.215, -2.832], [3.076, 3.552, -2.832], [0.0, 3.552, -2.832], [-4.614, 7.991, -2.209], [-3.076, 5.327, -2.209], [-1.538, 7.991, -2.209], [-1.538, 2.664, -2.209], [0.0, 5.327, -2.209], [0.0, 0.0, -2.209], [1.538, 2.664, -2.209], [-4.614, 7.991, -0.315], [-3.076, 5.327, -0.315], [-1.538, 7.991, -0.315], [-1.538, 2.664, -0.315], [0.0, 5.327, -0.315], [0.0, 0.0, -0.315], [1.538, 2.664, -0.315], [1.538, 0.888, 0.315], [-4.614, 6.215, 0.315], [-3.076, 8.879, 0.315], [-3.076, 3.552, 0.315], [-1.538, 6.215, 0.315], [3.076, 3.552, 0.315], [0.0, 3.552, 0.315], [1.538, 0.888, 2.203], [-4.614, 6.215, 2.203], [-3.076, 8.879, 2.203], [-3.076, 3.552, 2.203], [-1.538, 6.215, 2.203], [3.076, 3.552, 2.203], [0.0, 3.552, 2.203], [0.0, 1.776, 2.826], [-6.152, 7.103, 2.826], [-4.614, 9.767, 2.826], [0.0, 7.103, 2.826], [-3.076, 7.103, 2.826], [1.538, 4.44, 2.826], [-1.538, 4.44, 2.826], [-0.001, 1.78, 4.729], [-6.148, 7.104, 4.728], [-4.612, 9.77, 4.727], [-0.002, 7.101, 4.735], [-3.076, 7.102, 4.731], [1.535, 4.442, 4.733], [-1.543, 4.439, 4.736], [1.54, 0.89, 5.344], [-4.612, 6.211, 5.355], [-3.073, 8.879, 5.345], [-3.08, 3.55, 5.364], [-1.541, 6.214, 5.361], [3.075, 3.555, 5.348], [-0.004, 3.554, 5.358], [1.543, 0.889, 7.24], [-3.072, 8.877, 7.242], [3.07, 3.562, 7.249], [-4.61, 6.208, 7.26], [-0.008, 3.55, 7.265], [-1.544, 6.212, 7.269], [-3.078, 3.548, 7.278], [-0.002, 0.003, 7.817], [1.538, 2.663, 7.842], [-4.608, 7.987, 7.839], [-1.538, 7.99, 7.859], [-0.008, 5.325, 7.874], [-1.541, 2.663, 7.874], [-3.078, 5.322, 7.88], [4.599, 2.656, 9.726], [1.551, 2.638, 9.769], [-4.628, 7.996, 9.763], [-1.548, 8.024, 9.794], [-0.022, 5.311, 9.81], [-3.055, 5.325, 9.829], [-1.524, 2.671, 9.83], [-6.151, 8.864, 10.34], [-3.087, 8.912, 10.371], [3.09, 3.542, 10.38], [0.017, 3.526, 10.41], [-4.61, 6.225, 10.413], [-3.088, 3.532, 10.436], [-1.555, 6.245, 10.44], [1.581, 4.196, 12.471], [-0.032, 7.086, 12.484], [-3.515, 7.589, 12.6], [0.325, 0.64, 12.653], [2.579, 2.313, 16.518], [-5.672, 5.992, 16.56], [-1.516, 4.169, 16.081], [0.23, 1.075, 19.868], [-3.357, 7.295, 20.019], [0.753, 5.512, 19.69], [2.598, 2.322, 23.236], [-5.664, 5.952, 23.519], [-1.561, 4.163, 23.192]]}, "structure_relaxed_in_r2scan": {"lattice_angstrom": [[4.614, 2.664, 0.0], [-7.689, 7.991, 0.0], [1.611, 0.515, 40.687]], "species": ["Ba", "Ba", "Ba", "Si", "Si", "Si", "Si", "Si", "Si", "Si", "Si", "Si", "C", "C", "C", "C", "C", "C", "C", "Si", "Si", "Si", "Si", "Si", "Si", "Si", "C", "C", "C", "C", "C", "C", "C", "Si", "Si", "Si", "Si", "Si", "Si", "Si", "C", "C", "C", "C", "C", "C", "C", "Si", "Si", "Si", "Si", "Si", "Si", "Si", "C", "C", "C", "C", "C", "C", "C", "Si", "Si", "Si", "Si", "Si", "Si", "Si", "C", "C", "C", "C", "C", "C", "C", "Si", "Si", "Si", "Si", "Si", "Si", "Si", "C", "C", "C", "C", "C", "C", "C", "Si", "Si", "Si", "Si", "Si", "Si", "Si", "C", "C", "C", "C", "C", "C", "C", "Si", "Si", "Si", "Si", "Si", "Si", "Si", "C", "C", "C", "C", "C", "C", "C", "Si", "Si", "Si", "Si", "Si", "Si", "Si", "C", "C", "C", "C", "C", "C", "C", "Ba", "Ba", "Ba", "Ba", "Ba", "Ba", "Ba", "Ba", "Ba", "Ba", "Ba", "Ba", "Ba"], "cartesian_positions_angstrom": [[-0.622, 4.548, -13.876], [-4.711, 6.318, -13.552], [3.18, 3.405, -13.338], [-3.021, 8.776, -12.301], [-3.172, 3.585, -12.28], [1.468, 2.646, -10.625], [-1.616, 8.031, -10.396], [-4.523, 8.04, -10.398], [-3.054, 5.233, -10.387], [-1.583, 2.723, -10.416], [-3.05, 10.557, -10.413], [0.074, 5.382, -10.384], [3.065, 3.542, -9.931], [-4.601, 6.21, -9.868], [-6.14, 8.859, -9.862], [-0.012, 3.583, -9.83], [-1.532, 6.223, -9.84], [-3.056, 3.54, -9.581], [-3.07, 8.886, -9.576], [3.068, 3.551, -7.947], [-6.147, 8.881, -7.925], [0.001, 3.56, -7.906], [-4.61, 6.217, -7.885], [-1.536, 6.215, -7.881], [-3.066, 3.551, -7.763], [-3.073, 8.883, -7.763], [-0.004, 1.774, -7.314], [1.543, 4.419, -7.257], [3.057, 1.793, -7.264], [-0.012, 7.114, -7.246], [-6.131, 7.119, -7.247], [-3.073, 7.084, -7.242], [-1.517, 4.452, -7.236], [-0.004, 1.774, -5.378], [-6.138, 7.112, -5.346], [-4.626, 9.779, -5.358], [-0.01, 7.11, -5.342], [-3.075, 7.089, -5.341], [1.542, 4.425, -5.353], [-1.525, 4.446, -5.342], [1.533, 0.894, -4.734], [-4.613, 6.215, -4.718], [-3.078, 8.88, -4.743], [-3.075, 3.55, -4.74], [-1.537, 6.215, -4.718], [3.081, 3.555, -4.73], [0.002, 3.545, -4.733], [1.538, 0.888, -2.832], [-4.614, 6.215, -2.832], [-3.076, 8.879, -2.832], [-3.076, 3.552, -2.832], [-1.538, 6.215, -2.832], [3.076, 3.552, -2.832], [0.0, 3.552, -2.832], [-4.614, 7.991, -2.209], [-3.076, 5.327, -2.209], [-1.538, 7.991, -2.209], [-1.538, 2.664, -2.209], [0.0, 5.327, -2.209], [0.0, 0.0, -2.209], [1.538, 2.664, -2.209], [-4.614, 7.991, -0.315], [-3.076, 5.327, -0.315], [-1.538, 7.991, -0.315], [-1.538, 2.664, -0.315], [0.0, 5.327, -0.315], [0.0, 0.0, -0.315], [1.538, 2.664, -0.315], [1.538, 0.888, 0.315], [-4.614, 6.215, 0.315], [-3.076, 8.879, 0.315], [-3.076, 3.552, 0.315], [-1.538, 6.215, 0.315], [3.076, 3.552, 0.315], [0.0, 3.552, 0.315], [1.538, 0.888, 2.203], [-4.614, 6.215, 2.203], [-3.076, 8.879, 2.203], [-3.076, 3.552, 2.203], [-1.538, 6.215, 2.203], [3.076, 3.552, 2.203], [0.0, 3.552, 2.203], [0.0, 1.776, 2.826], [-6.152, 7.103, 2.826], [-4.614, 9.767, 2.826], [0.0, 7.103, 2.826], [-3.076, 7.103, 2.826], [1.538, 4.44, 2.826], [-1.538, 4.44, 2.826], [-0.001, 1.779, 4.727], [-6.149, 7.103, 4.726], [-4.612, 9.772, 4.724], [-0.002, 7.101, 4.735], [-3.076, 7.101, 4.729], [1.534, 4.443, 4.732], [-1.542, 4.438, 4.736], [1.541, 0.89, 5.335], [-4.613, 6.212, 5.349], [-3.074, 8.878, 5.337], [-3.08, 3.551, 5.361], [-1.542, 6.213, 5.358], [3.074, 3.558, 5.34], [-0.004, 3.553, 5.352], [1.544, 0.895, 7.226], [-3.071, 8.877, 7.229], [3.069, 3.564, 7.236], [-4.61, 6.209, 7.25], [-0.009, 3.551, 7.258], [-1.545, 6.215, 7.267], [-3.081, 3.551, 7.273], [-0.0, 0.007, 7.802], [1.54, 2.668, 7.834], [-4.608, 7.988, 7.827], [-1.537, 7.996, 7.856], [-0.01, 5.325, 7.875], [-1.545, 2.665, 7.872], [-3.081, 5.324, 7.884], [4.599, 2.653, 9.677], [1.548, 2.639, 9.742], [-4.632, 8.006, 9.723], [-1.551, 8.028, 9.774], [-0.027, 5.31, 9.799], [-3.058, 5.331, 9.816], [-1.523, 2.667, 9.81], [-6.148, 8.867, 10.306], [-3.089, 8.922, 10.338], [3.091, 3.53, 10.357], [0.016, 3.523, 10.389], [-4.622, 6.24, 10.4], [-3.086, 3.533, 10.418], [-1.558, 6.249, 10.424], [1.594, 4.198, 12.424], [-0.006, 7.093, 12.43], [-3.516, 7.612, 12.504], [0.309, 0.607, 12.527], [2.622, 2.326, 16.579], [-5.663, 5.925, 16.479], [-1.525, 4.143, 16.426], [0.241, 1.049, 19.985], [-3.333, 7.245, 20.096], [0.768, 5.458, 19.884], [2.608, 2.388, 23.447], [-5.691, 5.969, 23.766], [-1.579, 4.239, 23.394]]}}, {"contact_face": "(310)", "contact_strains_percent": [5.2, -4.0], "area_angstrom2": 41.0, "formula": "C37Ba9Si39", "electron_barrier_eV": 2.8, "hole_barrier_eV": 0.34, "interface_energy_J_per_m2": 1.67, "rough_electron_barrier_at_the_opposite_face_eV": 0.47, "k_mesh": [6, 4, 1], "largest_force_eV_per_angstrom": 0.193, "relaxation_settled": true, "thickest_mixed_layer_angstrom": 2.6, "contact_atoms": 9, "contact_atoms_over_3.6_angstrom_from_the_semiconductors": 1, "structure_from_the_learned_potential": {"lattice_angstrom": [[4.614, 2.664, 0.0], [-6.152, 5.327, 0.0], [2.39, 0.554, 32.659]], "species": ["Ba", "Si", "Ba", "Ba", "C", "C", "Si", "Si", "C", "C", "C", "C", "Si", "C", "Si", "Si", "Si", "Si", "Si", "Si", "Si", "C", "C", "C", "C", "C", "Si", "Si", "Si", "Si", "Si", "C", "C", "C", "C", "C", "Si", "Si", "Si", "Si", "Si", "C", "C", "C", "C", "C", "Si", "Si", "Si", "Si", "Si", "C", "C", "C", "C", "C", "Si", "Si", "Si", "Si", "Si", "C", "C", "C", "C", "C", "Si", "Si", "Si", "Si", "Si", "C", "C", "C", "C", "C", "Si", "Si", "Si", "Ba", "Ba", "Ba", "Ba", "Ba", "Ba"], "cartesian_positions_angstrom": [[0.274, 0.463, -14.866], [2.234, 2.369, -13.177], [1.24, 4.276, -10.612], [-5.578, 5.459, -10.769], [-2.683, 4.331, -9.767], [-2.027, 5.509, -9.766], [-3.012, 3.635, -7.926], [-1.584, 6.122, -7.921], [1.547, 4.472, -7.343], [-4.64, 4.444, -7.386], [-0.018, 1.778, -7.168], [-3.072, 7.1, -7.269], [3.124, 3.559, -7.932], [-1.52, 4.431, -7.168], [-4.651, 6.302, -7.888], [-0.025, 3.512, -7.859], [-0.003, 1.775, -5.311], [-4.622, 4.442, -5.395], [-3.074, 7.104, -5.36], [1.539, 4.449, -5.382], [-1.53, 4.438, -5.317], [1.544, 0.878, -4.732], [-3.087, 3.555, -4.738], [-1.533, 6.225, -4.727], [3.064, 3.552, -4.727], [0.013, 3.557, -4.713], [1.538, 0.888, -2.832], [-3.076, 3.552, -2.832], [-1.538, 6.215, -2.832], [3.076, 3.552, -2.832], [0.0, 3.552, -2.832], [-3.076, 5.327, -2.209], [-1.538, 2.664, -2.209], [0.0, 5.327, -2.209], [0.0, 0.0, -2.209], [1.538, 2.664, -2.209], [-3.076, 5.327, -0.315], [-1.538, 2.664, -0.315], [0.0, 5.327, -0.315], [0.0, 0.0, -0.315], [1.538, 2.664, -0.315], [1.538, 0.888, 0.315], [-3.076, 3.552, 0.315], [-1.538, 6.215, 0.315], [3.076, 3.552, 0.315], [0.0, 3.552, 0.315], [1.538, 0.888, 2.203], [-3.076, 3.552, 2.203], [-1.538, 6.215, 2.203], [3.076, 3.552, 2.203], [0.0, 3.552, 2.203], [0.0, 1.776, 2.826], [-4.614, 4.44, 2.826], [-3.076, 7.103, 2.826], [1.538, 4.44, 2.826], [-1.538, 4.44, 2.826], [0.004, 1.77, 4.727], [-4.616, 4.434, 4.738], [-3.077, 7.094, 4.73], [1.538, 4.447, 4.724], [-1.54, 4.448, 4.729], [1.537, 0.883, 5.36], [-3.068, 3.554, 5.349], [-1.547, 6.222, 5.367], [3.072, 3.546, 5.351], [0.002, 3.546, 5.326], [3.073, 3.546, 7.24], [0.005, 3.594, 7.222], [-4.566, 6.183, 7.278], [-3.103, 3.581, 7.276], [-1.552, 6.172, 7.315], [0.0, 5.322, 7.806], [-1.526, 2.662, 7.829], [1.532, 2.664, 7.852], [-0.002, 0.013, 7.879], [-3.078, 5.309, 7.928], [-1.166, 2.579, 9.668], [0.038, 0.426, 9.726], [1.237, 2.521, 9.73], [0.38, 5.414, 10.375], [-2.955, 5.766, 10.816], [-0.806, 1.626, 12.594], [-0.23, 6.057, 14.74], [3.504, 4.908, 17.208], [0.156, 5.455, 20.121]]}, "structure_relaxed_in_r2scan": {"lattice_angstrom": [[4.614, 2.664, 0.0], [-6.152, 5.327, 0.0], [2.765, 0.721, 32.077]], "species": ["Ba", "Si", "Ba", "Ba", "C", "C", "Si", "Si", "C", "C", "C", "C", "Si", "C", "Si", "Si", "Si", "Si", "Si", "Si", "Si", "C", "C", "C", "C", "C", "Si", "Si", "Si", "Si", "Si", "C", "C", "C", "C", "C", "Si", "Si", "Si", "Si", "Si", "C", "C", "C", "C", "C", "Si", "Si", "Si", "Si", "Si", "C", "C", "C", "C", "C", "Si", "Si", "Si", "Si", "Si", "C", "C", "C", "C", "C", "Si", "Si", "Si", "Si", "Si", "C", "C", "C", "C", "C", "Si", "Si", "Si", "Ba", "Ba", "Ba", "Ba", "Ba", "Ba"], "cartesian_positions_angstrom": [[0.086, 0.729, -14.858], [2.186, 2.388, -13.11], [1.098, 4.164, -10.49], [-5.66, 5.328, -10.866], [-2.542, 4.167, -9.818], [-1.887, 5.372, -9.794], [-3.014, 3.63, -7.957], [-1.566, 6.136, -7.948], [1.573, 4.464, -7.361], [-4.617, 4.438, -7.384], [0.01, 1.772, -7.212], [-3.043, 7.1, -7.285], [3.154, 3.532, -8.051], [-1.542, 4.445, -7.144], [-4.606, 6.301, -8.04], [0.005, 3.554, -7.356], [0.004, 1.743, -5.327], [-4.622, 4.44, -5.428], [-3.075, 7.098, -5.396], [1.569, 4.458, -5.359], [-1.556, 4.466, -5.284], [1.545, 0.873, -4.74], [-3.086, 3.554, -4.737], [-1.535, 6.238, -4.724], [3.07, 3.544, -4.732], [0.01, 3.553, -4.736], [1.538, 0.888, -2.832], [-3.076, 3.552, -2.832], [-1.538, 6.215, -2.832], [3.076, 3.552, -2.832], [0.0, 3.552, -2.832], [-3.076, 5.327, -2.209], [-1.538, 2.664, -2.209], [0.0, 5.327, -2.209], [0.0, 0.0, -2.209], [1.538, 2.664, -2.209], [-3.076, 5.327, -0.315], [-1.538, 2.664, -0.315], [0.0, 5.327, -0.315], [0.0, 0.0, -0.315], [1.538, 2.664, -0.315], [1.538, 0.888, 0.315], [-3.076, 3.552, 0.315], [-1.538, 6.215, 0.315], [3.076, 3.552, 0.315], [0.0, 3.552, 0.315], [1.538, 0.888, 2.203], [-3.076, 3.552, 2.203], [-1.538, 6.215, 2.203], [3.076, 3.552, 2.203], [0.0, 3.552, 2.203], [0.0, 1.776, 2.826], [-4.614, 4.44, 2.826], [-3.076, 7.103, 2.826], [1.538, 4.44, 2.826], [-1.538, 4.44, 2.826], [0.001, 1.767, 4.73], [-4.615, 4.437, 4.74], [-3.077, 7.093, 4.732], [1.538, 4.444, 4.724], [-1.542, 4.448, 4.727], [1.536, 0.886, 5.363], [-3.066, 3.554, 5.34], [-1.546, 6.224, 5.364], [3.068, 3.543, 5.346], [0.001, 3.544, 5.314], [3.072, 3.545, 7.236], [0.005, 3.578, 7.196], [-4.568, 6.186, 7.284], [-3.088, 3.587, 7.251], [-1.564, 6.177, 7.303], [0.007, 5.322, 7.746], [-1.527, 2.662, 7.81], [1.526, 2.666, 7.856], [-0.003, 0.013, 7.882], [-3.076, 5.306, 7.942], [-1.188, 2.638, 9.649], [0.003, 0.449, 9.729], [1.231, 2.555, 9.752], [0.25, 5.526, 10.241], [-3.066, 5.804, 11.064], [-1.13, 1.5, 12.501], [-0.128, 6.291, 15.045], [3.898, 5.148, 16.709], [0.554, 5.553, 19.522]]}}], "notes_on_the_results": {"notes": ["at hole barriers under 0.48 eV the Fermi level is inside r²SCAN's own valence band, whose holes may hold the barrier up", "in 1 of its 3 cells the two crystals have mixed, so the interface isn't abrupt: the barrier there is that of the mixed layer found, and not of the contact's own crystal and face, and the interface energy includes the heat of that reaction, as far as this thin cell and short search let it go", "the search could add or remove atoms at the chemical potentials given, as if from a reservoir, and the interface energy includes what that gained; had the two crystals been their only source, with pure elements left over, the same cells would give 1.65 J/m², or less if those elements reacted in turn", "in cell 3 the thin contact has sheared, changed its structure or lost its order, as most atoms in its middle have left its crystal's sites, and the interface energy includes what that gained"]}, "run_times": ["structure search with the learned potential PET-MAD, 3 runs (85 to 172 atoms): 337 to 828 s each on 16 vCPUs (AMD EPYC, Intel Xeon).", "r²SCAN relaxation in our DFT code, 3 runs (85 to 172 atoms): 217 to 349 s each on 16 vCPUs (AMD EPYC, Intel Xeon).", "r²SCAN single point in our DFT code (172 atoms): 434 s on 16 vCPUs (AMD EPYC).", "r²SCAN single point in our DFT code, 2 runs (85 to 144 atoms): 59 to 194 s each on 16 vCPUs (AMD EPYC, Intel Xeon)."]}